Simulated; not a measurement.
{"formula": "LiTl2VCl5", "space_group": "Cmc2_1", "property": "refractive index and optical absorption", "method": {"name": "r²SCAN+U+rVV10 by independent particles, moved to HSE06's gap, without excitons, local fields, phonons or spin–orbit coupling", "program": "dft", "known_error": "We have no test on magnets, and in our tests on 54 other crystals with direct gaps over 1.2 eV, it missed the refractive index measured below the gap by 3% on average."}, "notes": ["In a magnet one shift for all transitions is crude, and those within an ion's own shell, which colour many such crystals, are missing. If p, d or f levels of Tl form a band edge, spin–orbit coupling mixes them, which can brighten a weak or forbidden transition, though not one that parity forbids, and can shrink the spread between polarisations.", "The onsets share the error of HSE06's gap. In our tests on 44 magnetic insulators of 3d metals, HSE06 missed the measured gap, mostly an edge of absorption, by 0.7 eV on average, and was usually too wide.", "Coordinates of k are in the reciprocal axes of the conventional cell.", "The remaining notes are on the crystal's structure and ground state.", "In our tests on five chlorides and bromides, the gap in r²SCAN with a U was up to 1.5 eV too narrow.", "With spin–orbit coupling a gap in r²SCAN+U+rVV10 is usually too narrow, so it needn't be nearer the real one than the gap without.", "r²SCAN+U+rVV10 can choose the wrong magnetic order, or give one to a crystal that really has none."], "caution": "Some of these results are doubtful; see the notes after them.", "structure": {"cell": {"a": 3.844, "b": 17.949, "c": 13.058}, "sites": [["Li", "4a", 0, 0.0613, 0], ["Tl", "4a", 0, 0.3678, 0.1427], ["Tl", "4a", 0, 0.3961, 0.7718], ["V", "4a", 0, 0.2919, 0.4297], ["Cl", "4a", 0, -0.0004, 0.1521], ["Cl", "4a", 0, 0.1546, 0.4524], ["Cl", "4a", 0, 0.1907, 0.0573], ["Cl", "4a", 0, 0.2205, 0.8054], ["Cl", "4a", 0, 0.4321, 0.4]], "relaxed_in": "r²SCAN+U+rVV10 (U = 1 eV on V)", "starting_structure": "a calculated one from the Alexandria database"}, "values": {"refractive_index_at_long_wavelengths": 1.95, "electronic_permittivity": 3.81, "refractive_index_at_589_nm": 2.01, "refractive_index_at_589_nm_by_polarisation": {"along a": 2.03, "along b": 2.0, "along c": 1.99}, "birefringence_at_long_wavelengths": 0.037, "birefringence_at_589_nm": 0.048, "abbe_number": 23, "onset_of_direct_absorption_at_1_per_μm_eV": 3.81, "onset_above_band_gap_eV": 1.06, "onset_of_direct_absorption_at_10_per_μm_eV": 4.84, "direct_absorption_at_589_nm_per_μm": 0, "efficiency_of_an_ideal_solar_cell_0.5_μm_thick_by_direct_absorption_percent": 2.2}, "ground_state": {"method": "r²SCAN+U+rVV10", "program": "dft", "energy_above_hull_meV_per_atom": 30, "magnetic_order": "ferromagnetic", "kind_of_order_is_decided_in_this_method": false}, "notes_on_the_results": {"notes": ["Every transition is moved up by 0.67 eV, which makes the least direct gap 2.89 eV, as in HSE06. The band gap in HSE06 is 2.75 eV, and without a phonon or the flip of a spin nothing is absorbed between the two.", "The transition across r²SCAN+U+rVV10's least direct gap, at the zone-boundary point k = (0.5, 0.5, 0), is weak: its Kane energy 2|p|²/m is 0.13 eV, as a mean over polarisations (0.32 along a, 0.08 along b and 0.00 along c). The first transition at that point whose mean Kane energy is 1 eV or more lies 1.32 eV higher.", "Direct absorption that is under 1 per μm, but can still matter in a thick piece, begins at the least direct gap of 2.89 eV.", "Some polarisation reaches 1 per μm at 2.94 eV, and each has done so by 3.73 eV. But they don't all reach it at once until 3.99 eV. By axis, it is first reached at 2.94 eV along a, 3.73 eV along b and 3.64 eV along c.", "Up to 10 eV, the mean ε₂, smoothed by 0.1 eV, has a peak of 6.3 at 7.4 eV.", "Sunlight (AM1.5G) offers 3.5 mA/cm² above the band gap of 2.75 eV, of which a film 500 nm thick on a mirror, with no reflection at its front, absorbs 1.0 by direct transitions. With only the radiative loss of a perfect absorber with that gap, a film's efficiency would be 2.2%.", "Spin–orbit coupling, which is left out, narrows the band gap by an estimated 0.27 eV, and may move the onsets by as much. The Abbe number would be lower, with the edge so near to blue light.", "The remaining notes are on the crystal's structure and ground state.", "The magnetic order is undecided, since the lowest states are too close to rank with confidence.", "The gap depends on the order: in r²SCAN+U+rVV10 and on the same k-points, another state, with opposed spins and no net moment, has a gap that is 0.05 eV wider."]}, "run_times": {"this_property": ["HSE06 single point with band energies (18 atoms, 20 k-points, bands at 4 k-points, spin-polarised): 2.2 min on 16 vCPUs (Intel Xeon).", "r²SCAN+U+rVV10 single point with independent-particle optics (18 atoms, 120 k-points, 60-point k-mesh for the optics, 172 bands, k·p interpolation between the k-points, spin-polarised): 3.1 min on 16 vCPUs (Intel Xeon).", "r²SCAN+U+rVV10 single point with independent-particle optics (18 atoms, 120 k-points, 1 k-point for the optics, 42 empty bands, spin-polarised): 84 s on 16 vCPUs (Intel Xeon).", "Together these used 1.8 vCPU-hours."]}}